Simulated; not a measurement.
{"formula": "Li2Fe2O(PO4)2F", "space_group": "P1", "property": "refractive index and optical absorption", "method": {"name": "r²SCAN+U by independent particles, moved to HSE06's gap, without excitons, local fields, phonons or spin–orbit coupling", "program": "dft", "known_error": "We have no test on magnets, and in our tests on 54 other crystals with direct gaps over 1.2 eV, it missed the refractive index measured below the gap by 3% on average."}, "notes": ["The onsets share the error of HSE06's gap. In our tests on 44 magnetic insulators of 3d metals, HSE06 missed the measured gap, mostly an edge of absorption, by 0.7 eV on average, and was usually too wide.", "The remaining notes are on the crystal's structure and ground state.", "In our tests on oxides, the gap in r²SCAN with a U missed measured ones by 0.5 eV on average, and was about as often too wide as too narrow.", "r²SCAN+U can choose the wrong magnetic order, or give one to a crystal that really has none."], "caution": "Some of these results are doubtful; see the notes after them.", "values": {"refractive_index_at_long_wavelengths": 2.06, "electronic_permittivity": 4.23, "refractive_index_at_589_nm": 2.47, "refractive_index_at_589_nm_by_polarisation": {"at 38° from a": 2.16, "at 49° from b": 2.56, "at 14° from c": 2.66}, "birefringence_at_long_wavelengths": 0.236, "birefringence_at_589_nm": 0.503, "abbe_number": null, "onset_of_direct_absorption_at_1_per_μm_eV": 1.84, "onset_above_band_gap_eV": 0.03, "onset_of_direct_absorption_at_10_per_μm_eV": 2.17, "direct_absorption_at_589_nm_per_μm": 7.3, "efficiency_of_an_ideal_solar_cell_0.5_μm_thick_by_direct_absorption_percent": 25.6}, "structure": {"cell": {"a": 5.169, "b": 5.288, "c": 7.08, "alpha": 107.21, "beta": 107.63, "gamma": 98.03}, "sites": [["Li", "1a", 0, 0, 0], ["Li", "1a", 0.4719, 0.7536, 0.5269], ["Fe", "1a", 0.7429, 0.3869, 0.3179], ["Fe", "1a", 0.7424, 0.3902, 0.7986], ["P", "1a", 0.0718, 0.0232, 0.5647], ["P", "1a", 0.4256, 0.7531, 0.054], ["O", "1a", 0.0598, 0.7194, 0.4557], ["O", "1a", 0.1238, 0.6225, 0.8964], ["O", "1a", 0.3785, 0.1438, 0.7156], ["O", "1a", 0.4268, 0.0578, 0.1456], ["O", "1a", 0.4979, 0.6323, 0.23], ["O", "1a", 0.6362, 0.7232, 0.9384], ["O", "1a", 0.641, 0.4462, 0.5391], ["O", "1a", 0.8748, 0.0467, 0.6924], ["O", "1a", 0.9923, 0.1579, 0.3988], ["F", "1a", 0.8568, 0.3177, 0.0723]], "relaxed_in": "r²SCAN+U (U = 2.5 eV on Fe)", "starting_structure": "a calculated one from the Materials Project"}, "ground_state": {"method": "r²SCAN+U", "program": "dft", "energy_above_hull_meV_per_atom": 56, "magnetic_order": "antiferromagnetic"}, "notes_on_the_results": {"notes": ["Every transition is moved up by 1.09 eV, which makes the least direct gap 1.84 eV, as in HSE06. The band gap in HSE06 is 1.80 eV, and without phonons nothing is absorbed between the two.", "The transition across r²SCAN+U's least direct gap is weak: its Kane energy 2|p|²/m is 0.01 eV, as a mean over polarisations. No transition at that point up to 3.0 eV higher has a mean Kane energy of 1 eV.", "The polarisations' onsets lie close together: their spread, from where one reaches 1 per μm to where all do, is 0.02 eV.", "Up to 9 eV, the mean ε₂, smoothed by 0.1 eV, has peaks of 3.7 at 2.4 eV and 3.1 at 4.3 eV.", "Light of 589 nm lies above the direct gap, so the index there is the real part of a complex one, which we haven't tested and which can change fast with the wavelength. The mean index doesn't rise from 656 nm to 486, where it is 2.59 and 1.75, so it has no Abbe number.", "Sunlight (AM1.5G) offers 19.6 mA/cm² above the band gap of 1.80 eV, of which a film 500 nm thick on a mirror, with no reflection at its front, absorbs 18.5. With only the radiative loss of a perfect absorber with that gap, a film's efficiency would be 25.6%. That is as uncertain as the absorption near the edge.", "The shift exceeds the gap that it corrects, so the strength of the absorption near the edge is uncertain. Where that absorption is strong, the index is uncertain too, even at long wavelengths. In a magnet one shift for all transitions is crude, and those within an ion's own shell, which colour many such crystals, are missing.", "The remaining notes are on the crystal's structure and ground state.", "The crystal's relaxation moved far from the starting structure."]}, "run_times": {"this_property": ["HSE06 single point with band energies (32 atoms, 3×3×3 k-mesh, bands at 10 k-points, spin-polarised): 3.0 min on 16 vCPUs (Intel Xeon).", "r²SCAN+U single point with independent-particle optics (32 atoms, 120 k-points, 60-point k-mesh for the optics, 210 bands, k·p interpolation between the k-points, spin-polarised): 3.8 min on 16 vCPUs (Intel Xeon).", "r²SCAN+U single point with independent-particle optics (32 atoms, 120 k-points, 1 k-point for the optics, 60 empty bands, spin-polarised): 4.2 min on 16 vCPUs (Intel Xeon).", "Together these used 3.0 vCPU-hours."]}}